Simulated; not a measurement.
{"formula": "CaPbBr4", "space_group": "C2/m", "property": "effective masses", "method": {"name": "r²SCAN+rVV10 without spin–orbit coupling or phonons, as the bare bands' conductivity masses, averaged over each edge's carriers at 300 K", "program": "The DFT code and BoltzTraP2 26.3.1", "known_error": "Without spin–orbit coupling, masses in compounds of Tl, Pb, Bi, Po or At can be far off, and in our tests on two lead chalcogenides were about four times the measured ones or more."}, "notes": ["The layers lie in the bc plane.", "A carrier's mass is the harmonic mean over directions.", "The distance to the next band is the least at one k-point, among the states within 0.1 eV of the edge.", "Spin–orbit coupling on its heavy atoms can change the masses markedly.", "Coordinates of k are in the reciprocal axes of the conventional cell.", "The remaining notes are on the crystal's structure and ground state.", "Without spin–orbit coupling, the gap in r²SCAN+rVV10 of a halide of Tl or Pb is typically about 10% too narrow.", "With spin–orbit coupling a gap in r²SCAN+rVV10 is usually too narrow, so it needn't be nearer the real one than the gap without."], "structure": {"cell": {"a": 14.531, "b": 4.293, "c": 7.539, "beta": 120.66}, "sites": [["Ca", "2a", 0, 0, 0], ["Pb", "2d", 0, 0.5, 0.5], ["Br", "4i", 0.1301, 0, 0.8106], ["Br", "4i", 0.3736, 0, 0.7198]], "relaxed_in": "r²SCAN+rVV10", "starting_structure": "a calculated one, made by putting other elements into a structure from the Materials Project or the Crystallography Open Database and relaxing it with the learned potential PET-OMat"}, "values": {"electron_mass_mₑ": 0.66, "electron_masses_by_direction_mₑ": {"along b": 0.36, "at 12° from c": 0.7, "at 12° from the normal to the bc plane": 3.0}, "electron_mass_within_layers_mₑ": 0.48, "electron_density_of_states_mass_mₑ": 0.87, "effective_density_of_conduction_states_at_300_K_per_cm3": 2e+19, "conduction_bottom_at": "zone-boundary point k = (1, 0, 0)", "distance_to_the_next_conduction_band_eV": 0.88, "hole_mass_mₑ": 0.95, "hole_masses_by_direction_mₑ": {"at 10° from the normal to the ab plane": 0.61, "along b": 1.1, "at 10° from a": 1.7}, "hole_mass_within_layers_mₑ": 0.81, "hole_density_of_states_mass_mₑ": 0.98, "effective_density_of_valence_states_at_300_K_per_cm3": 2.4e+19, "valence_top_at": "zone-boundary point k = (0, 0, 0.5)", "distance_to_the_next_valence_band_eV": 0.66}, "ground_state": {"method": "r²SCAN+rVV10", "program": "dft", "energy_above_hull_meV_per_atom": 21, "magnetic_order": "none"}, "run_times": {"this_property": ["r²SCAN+rVV10 single point with band energies (6 atoms, 48 k-points, bands at 85 k-points): 10 s on 4 vCPUs (Intel Xeon).", "r²SCAN+rVV10 single point with band energies, 4 runs (6 atoms, 48 k-points): from 6 s (bands at 260 k-points) to 8 s (bands at 320 k-points) on 16 vCPUs (AMD EPYC), summing to 27 s.", "BoltzTraP2, band interpolation and Boltzmann transport (6 atoms, 2 bands, 591 irreducible k-points): 5 s on 4 vCPUs (Intel Xeon).", "Together these used 8.2 vCPU-minutes."]}}